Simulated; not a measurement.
{"formula": "CaMoN3", "space_group": "C2/m", "property": "effective masses", "method": {"name": "r²SCAN without spin–orbit coupling or phonons, as the bare bands' conductivity masses, averaged over each edge's carriers at 300 K", "program": "The DFT code and BoltzTraP2 26.3.1", "known_error": "In our tests against HSE06 with spin–orbit coupling, r²SCAN's mean masses were 8% off for the electrons of 12 semiconductors and 13% off for the holes of nine, which were mostly too light."}, "notes": ["A carrier's mass is the harmonic mean over directions.", "The distance to the next band is the least at one k-point, among the states within 0.1 eV of the edge.", "Coordinates of k are in the reciprocal axes of the conventional cell.", "The remaining notes are on the crystal's structure and ground state.", "The gap in r²SCAN is typically 20 to 30% too narrow, by our tests."], "caution": "The crystal's structure or ground state is in some doubt; see the notes after the results.", "values": {"electron_mass_mₑ": 2.8, "electron_masses_by_direction_mₑ": {"along b": 2.1, "at 9° from a": 2.2, "at 9° from the normal to the ab plane": 6.9}, "electron_density_of_states_mass_mₑ": 5.9, "effective_density_of_conduction_states_at_300_K_per_cm3": 3.6e+20, "conduction_bottom_at": "zone-boundary point k = (0.5, 0.5, 0)", "distance_to_the_next_conduction_band_eV": 0.63, "hole_mass_mₑ": 2.6, "hole_masses_by_direction_mₑ": {"at 3° from a": 1.2, "along b": 3.6, "at 3° from the normal to the ab plane": 24}, "hole_density_of_states_mass_mₑ": 12, "effective_density_of_valence_states_at_300_K_per_cm3": 9.9e+20, "valence_top_at": "near k = (0.57, 0.39, −0.07)", "distance_to_the_next_valence_band_eV": 0.24}, "structure": {"cell": {"a": 12.263, "b": 3.693, "c": 6.378, "beta": 104.81}, "sites": [["Ca", "4i", 0.1234, 0, 0.3312], ["Mo", "4i", 0.3492, 0, 0.1418], ["N", "4i", 0.1783, 0, 0.9859], ["N", "4i", 0.3437, 0, 0.415], ["N", "4i", 0.4973, 0, 0.8916]], "relaxed_in": "r²SCAN", "starting_structure": "a calculated one from the Materials Project"}, "ground_state": {"method": "r²SCAN", "program": "dft", "energy_above_hull_meV_per_atom": 115, "magnetic_order": "none"}, "notes_on_the_results": {"notes": ["The valence band comes within 0.02 eV of its top at the zone-boundary point k = (0.5, 0.5, 0) too.", "The remaining notes are on the crystal's structure and ground state.", "Learned potentials relaxed some other structures of this formula and put them higher, and DFT didn't calculate them, so one may still be lower."]}, "run_times": {"this_property": ["r²SCAN single point with band energies, 2 runs (10 atoms, 72 k-points): 7 s (bands at 1 k-point) and 15 s (bands at 121 k-points) on 4 vCPUs (AMD EPYC).", "r²SCAN single point with band energies, 4 runs (10 atoms, 72 k-points): from 8 s (bands at 294 k-points) to 10 s (bands at 320 k-points) on 16 vCPUs (AMD EPYC), summing to 34 s.", "BoltzTraP2, band interpolation and Boltzmann transport (10 atoms, 3 bands, 641 irreducible k-points): 7 s on 4 vCPUs (Intel Xeon).", "Together these used 11 vCPU-minutes."]}}